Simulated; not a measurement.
{"conductor": "Ru (hcp)", "boundary": "(21-31) twin boundary", "disorientation_deg": 32, "guest": "F", "series": ["The resistance that guests add to the (21-31) twin boundary of Ru (hcp)", "The resistance that F adds to conductors' grain boundaries"], "method": "Landauer transmission at zero bias between two semi-infinite perfect crystals, from plane-wave PAW DFT in our DFT code, in r²SCAN, PBEsol and LAK (the meta-GGA of Lebeda, Aschebrock and Kümmel), all on one structure. The junction's potential comes from a slab of 108 atoms, with about 15 Å or more of each crystal, k-points that span 38 Å or more, a Gaussian smearing of 0.1 eV and no search for lower electronic states. Each crystal's potential comes from a bulk run of its own. The plane waves fade out smoothly around 570 eV in r²SCAN, 510 eV in PBEsol and 570 eV in LAK. The conductance per area, G, is averaged over the electrons' energies at 300 K, with the atoms at rest, and is summed over 483 inequivalent k-points in r²SCAN, which the program refined. With G₁ and G₂ the perfect crystals' ballistic conductances, the specific resistance is 1/G − (1/G₁ + 1/G₂)/2, a formula that takes the arriving electrons' directions to be randomised. 1 fΩ m² is 10⁻¹⁵ Ω m². Those sizes and methods are of the cell with 3.21 guests per nm². The clean boundary has the same cutoffs, in its own repeat.", "structure_found_by": "The clean boundary is flat, ordered and at 0 K. 1,665 trials on interatomic potentials, ranked by the learned potential PET-MAD, proposed its forms. r²SCAN relaxed the best in a periodic bicrystal, whose boundaries are about 12 Å apart, and this is the lowest that ended soundly, or the simplest that ties with it. It was then set between two perfect crystals at r²SCAN's lattice, which were held at the offset of that bicrystal's grains, and r²SCAN relaxed the 18 Å between them again, in a slab with about 7 Å or more of each. At 1.07 guests per nm², a learned potential proposed the guest's sites, r²SCAN relaxed 7 of them, and the lowest sound one was taken. Each denser cell starts from that site in a smaller repeat, with no new search, so it needn't be the lowest form at its coverage, and whether it would form wasn't calculated. Every cell was relaxed as a bicrystal with guests at one of its two boundaries, whose grains could part and slide, and then between perfect crystals as the clean one was. The guests are an ordered array, and not a random one. The dilute guest had no moment over 0.1 μB, so no cell has spin.", "tests": "On 15 ordered grain boundaries in 11 conductors, 25 Å of each crystal in the slab changed the resistance by at most 0.5%. Relaxing a region about 10 Å thicker around each of those boundaries changed its resistance by at most 2%. As a second code, SIESTA with TBtrans repeated 200 of our smaller ordered boundaries in PBEsol, on the same structures and by the same formula. Of those, 95 had a guest, and 183 were drawn at random. It gave no result on 2 more. Our DFT code's whole resistance differed from SIESTA's by a median 1.3%, and by at most 20%. In seven null tests, in which the guest was the host's own atom in a shaken supercell, the resistance came within 1.5% of the clean boundary's, and our margin for a real change is twice that. Without the refined run, what the guests add in the main method moved by a median 0.2% of the clean boundary's resistance, and by at most 3%, in 51 cells of 19 cases. A null test at copper's coherent twin was then 3.6% off, so without that run the margin is 7% at a boundary that reflects under a tenth.", "lab_check": "We found no usable measurement of what a known amount of an impurity adds to a boundary's resistance. On elemental metals' clean boundaries this method missed its lab check, as in earlier studies, since real polycrystals resisted up to several times as much.", "the_dilute_site": {"about": "In r²SCAN, PBEsol and RPBE, on r²SCAN's structures, scaled to each method's lattice, at a fixed length and at 0 K. A negative energy favours the boundary over the guest's lowest site in the bulk. In 20 tests, twice the area moved such an energy by about 0.04 eV on average (3 to 6% of the mean size), and by 0.2 eV at most. The lab check above isn't of these energies.", "sort": "in place of Ru", "distance_from_the_boundary's_plane_A": 0.76, "segregation_energy_eV": {"r²SCAN": -2.18, "PBEsol": -2.24, "RPBE": -2.03}}, "by_coverage": [{"guests_per_nm2": 1.07, "guests'_spacing_along_their_rows_and_between_those_A": [8.9, 10.5], "doubts": ["Some of these results are doubtful; see the notes after them."], "results": {"r²SCAN": {"specific_resistance_fOhm_m2": 0.84, "conductance_per_fOhm_m2": 0.6672, "perfect_crystal's_ballistic_conductance_per_fOhm_m2": 1.52, "percent_of_channels_reflected": 56.0, "program's_estimate_of_the_k_sum's_error_in_the_conductance_percent": 0.9}, "PBEsol": {"specific_resistance_fOhm_m2": 0.837, "conductance_per_fOhm_m2": 0.6671, "perfect_crystal's_ballistic_conductance_per_fOhm_m2": 1.51, "percent_of_channels_reflected": 55.8, "program's_estimate_of_the_k_sum's_error_in_the_conductance_percent": 0.8}, "LAK": {"specific_resistance_fOhm_m2": 0.853, "conductance_per_fOhm_m2": 0.6617, "perfect_crystal's_ballistic_conductance_per_fOhm_m2": 1.52, "percent_of_channels_reflected": 56.5, "program's_estimate_of_the_k_sum's_error_in_the_conductance_percent": 0.9}}, "clean_boundary's_specific_resistance_fOhm_m2": {"r²SCAN": 0.767, "PBEsol": 0.767, "LAK": 0.778}, "added_resistance_fOhm_m2": {"r²SCAN": 0.072, "PBEsol": 0.07, "LAK": 0.075}, "added_as_percent_of_the_clean": {"r²SCAN": 9, "PBEsol": 9, "LAK": 10}, "agreement": "All 3 methods with a value have it raise the resistance, by 9% to 10%.", "in_r²SCAN": {"guest's_neighbours_within_1.25_times_its_shortest_bonds_A": {"Ru": [2.09, 2.17, 2.25]}, "widening_over_the_clean_boundary_A": -0.05, "grains'_slide_from_the_start_A": 0.07, "largest_change_in_a_distance_under_3.5_A_from_the_start_A": 0.05, "guest's_Bader_charge_e": -0.71}, "notes_on_the_results": {"doubts": ["In r²SCAN and PBEsol and LAK this cell or the clean one lacks the second, refined self-consistent run, so their difference is less sure."]}}, {"guests_per_nm2": 3.21, "guests'_spacing_along_their_rows_and_between_those_A": [5.0, 6.2], "doubts": ["Some of these results are doubtful; see the notes after them."], "results": {"r²SCAN": {"specific_resistance_fOhm_m2": 0.899, "conductance_per_fOhm_m2": 0.6413, "perfect_crystal's_ballistic_conductance_per_fOhm_m2": 1.51, "percent_of_channels_reflected": 57.7, "program's_estimate_of_the_k_sum's_error_in_the_conductance_percent": 0.8}, "PBEsol": {"specific_resistance_fOhm_m2": 0.892, "conductance_per_fOhm_m2": 0.6428, "perfect_crystal's_ballistic_conductance_per_fOhm_m2": 1.51, "percent_of_channels_reflected": 57.3, "program's_estimate_of_the_k_sum's_error_in_the_conductance_percent": 0.8}, "LAK": {"specific_resistance_fOhm_m2": 0.914, "conductance_per_fOhm_m2": 0.6356, "perfect_crystal's_ballistic_conductance_per_fOhm_m2": 1.52, "percent_of_channels_reflected": 58.1, "program's_estimate_of_the_k_sum's_error_in_the_conductance_percent": 0.8}}, "clean_boundary's_specific_resistance_fOhm_m2": {"r²SCAN": 0.767, "PBEsol": 0.767, "LAK": 0.778}, "added_resistance_fOhm_m2": {"r²SCAN": 0.132, "PBEsol": 0.125, "LAK": 0.136}, "added_as_percent_of_the_clean": {"r²SCAN": 17, "PBEsol": 16, "LAK": 17}, "agreement": "All 3 methods with a value have it raise the resistance, by 16% to 17%.", "in_r²SCAN": {"guest's_neighbours_within_1.25_times_its_shortest_bonds_A": {"Ru": [2.1, 2.15, 2.19]}, "widening_over_the_clean_boundary_A": -0.15, "grains'_slide_from_the_start_A": 0.37, "largest_change_in_a_distance_under_3.5_A_from_the_start_A": 0.39, "guest's_Bader_charge_e": -0.71}, "notes_on_the_results": {"doubts": ["From its start at the searched site the grains slid by 0.4 Å, and neighbours' distances changed by up to 0.4 Å. So the boundary has changed its form, and the added resistance includes that.", "In r²SCAN and PBEsol and LAK this cell or the clean one lacks the second, refined self-consistent run, so their difference is less sure."]}}], "the_boundary": {"about": "In r²SCAN, for the clean boundary in the periodic bicrystal. A bond joins atoms within 3.24 Å. An atom is disturbed if its neighbours lie, as a root mean square, over a tenth of the shortest bond from their places in either grain.", "lattice_constants_A": [2.704, 2.704, 4.262], "energy_J_m2": 1.965, "excess_volume_A3_per_A2": 0.3, "repeat's_area_A2": 31.1, "the_boundary's_plane_is": "no mirror or glide plane", "disturbed_atoms_per_nm2": 35.3, "net_bonds_missing_per_nm2": 22.5, "shortest_distances_A": {"bicrystal": {"Ru–Ru": 2.33}, "bulk": {"Ru–Ru": 2.64}}}, "structure_at_3.21_guests_per_nm2": {"guest's_place_among_the_atoms_between_counted_from_0": 21, "repeat_in_the_plane_A": [[5.0477, 0.0, 0.0], [-1.4262, 6.1701, 0.0]], "lower_crystal": {"fills_the_heights_below_A": 3.775, "vectors_A": [[5.0477, 0.0, 0.0], [-1.4262, 6.1701, 0.0], [1.4486, 2.1125, 0.8666]], "atoms_A": [["Ru", -0.532, 2.927, 6.014], ["Ru", -3.056, 2.63, 6.736]]}, "atoms_between_A": [["Ru", 1.266, 2.468, 4.136], ["Ru", 0.196, 4.874, 4.289], ["Ru", 2.719, 4.579, 5.008], ["Ru", 3.071, 0.813, 5.15], ["Ru", 0.547, 0.52, 5.864], ["Ru", -0.533, 2.927, 6.011], ["Ru", 1.987, 2.625, 6.733], ["Ru", 0.915, 5.046, 6.877], ["Ru", 3.439, 4.748, 7.614], ["Ru", 3.817, 0.992, 7.748], ["Ru", 1.291, 0.696, 8.48], ["Ru", 0.19, 3.101, 8.635], ["Ru", 2.715, 2.818, 9.274], ["Ru", 1.621, 5.187, 9.534], ["Ru", -0.899, 4.899, 10.243], ["Ru", 4.52, 1.092, 10.325], ["Ru", 2.006, 0.861, 11.034], ["Ru", 0.946, 3.288, 11.168], ["Ru", 3.45, 2.902, 11.786], ["Ru", 2.31, 5.406, 12.12], ["Ru", -0.242, 5.535, 12.948], ["F", 0.826, 2.434, 13.081], ["Ru", 4.313, 1.12, 13.884], ["Ru", 3.287, 3.619, 13.983], ["Ru", 1.82, 1.424, 14.694], ["Ru", 1.516, 5.242, 14.821], ["Ru", -1.014, 5.521, 15.539], ["Ru", 0.021, 3.12, 15.749], ["Ru", 2.537, 3.409, 16.443], ["Ru", 3.629, 0.989, 16.504], ["Ru", 1.119, 1.291, 17.272], ["Ru", 0.76, 5.056, 17.432], ["Ru", 3.278, 5.359, 18.155], ["Ru", 4.362, 2.939, 18.28], ["Ru", 1.841, 3.239, 19.027], ["Ru", 2.911, 0.837, 19.159], ["Ru", 0.384, 1.13, 19.88], ["Ru", 0.034, 4.89, 20.026], ["Ru", 2.561, 5.189, 20.744], ["Ru", 3.632, 2.78, 20.898]], "upper_crystal": {"fills_the_heights_above_A": 21.255, "vectors_A": [[-5.0477, 0.0, 0.0], [1.4262, -6.1701, 0.0], [-1.4486, -2.1125, 0.8666]], "atoms_A": [["Ru", 4.357, 2.943, 18.294], ["Ru", 6.88, 3.239, 19.016]]}}, "run_times": ["r²SCAN relaxation between two leads, in our DFT code (72 atoms): 11 s on one H200.", "r²SCAN relaxation of a bicrystal and its third vector, in our DFT code, 2 runs (168 atoms): 413 to 550 s each on 32 vCPUs (AMD EPYC, Intel Xeon).", "r²SCAN relaxation between two leads, in our DFT code, 2 runs (72 to 216 atoms): 177 to 1,054 s each on 32 vCPUs (AMD EPYC, AMD EPYC 9755).", "r²SCAN transmission in our DFT code, 3 runs (108 to 324 atoms): 97 to 636 s each on one H100.", "PBEsol transmission in our DFT code, 2 runs (108 to 324 atoms): 85 to 562 s each on one H100.", "LAK transmission in our DFT code, 2 runs (108 to 324 atoms): 103 to 647 s each on one H100.", "PBEsol transmission in our DFT code (108 atoms): 1,842 s on 32 vCPUs (Intel Xeon).", "LAK transmission in our DFT code (108 atoms): 2,725 s on 32 vCPUs (AMD EPYC 9755).", "r²SCAN relaxation of a bicrystal and its third vector, in our DFT code, 2 runs (56 atoms): 115 to 147 s each on 16 vCPUs (Intel Xeon 6975P-C)."]}